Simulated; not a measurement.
{"formula": "Sb2O3", "space_group": "Pccn", "property": "point defect", "of": {"defect": "Fe on Sb's site"}, "method": {"name": "r²SCAN supercell at one k-point, searched from several starting structures in PBEsol, relaxed in VASP, given its energies by single points in our DFT code, corrected for its size, and set against HSE06's band edges", "program": "VASP 6.6.1 for the supercells' structures, with our DFT code for their energies, our DFT code for the band edges and the permittivity, and pydefect 0.10.1 for the correction", "known_error": "Twenty-nine levels of Ti to Cu, nearly all in tetrahedral semiconductors, were 0.2 eV from measured ones on average, but both in gaps of over 3.5 eV were 0.8 too high; formation energies were 0.5 eV off for Schottky and Frenkel pairs, nearly all in halides, and a like calculation of neutral oxygen vacancies was 0.8 eV off. All those tests but the oxygen vacancies' had VASP's energies for the supercells, and not our DFT code's. The cells weren't relaxed again in our DFT code, which would usually change the energies only slightly. A capture's relaxation and emission peak are more sensitive to that."}, "notes": ["Charges from +1 to −3 were calculated, in a supercell of 80 atoms whose images lie 10.9 Å apart. There, at one mean-value k-point, away from Γ, VASP relaxed 25 defect structures with PBEsol, and then, with r²SCAN, the best at each charge that the defect held. A relaxation stops, often at its first step in the second functional, once it is predicted to gain under 4 meV more in the first or 8 meV in the second, and that gain is counted. One that runs out of steps may have up to 50 meV left. The size correction (after Kumagai and Oba) uses a static permittivity taken as 13 to over 200 by axis. In our DFT code's perturbation theory with r²SCAN a polar vibration is too near zero in frequency to fix the permittivity, and that vibration is taken as real and very soft.", "The remaining notes are on the crystal's structure and ground state.", "The gap in r²SCAN is typically 20 to 30% too narrow, by our tests."], "caution": "Some of these results are doubtful; see the notes after them.", "values": {"host_band_gap_eV": 3.19, "stable_charges": [1, 0, -1, -2], "further_charges_may_be_stable": true, "transition_levels": [{"charges": "+1/0", "above_valence_band_eV": 0.6, "below_conduction_band_eV": 2.59}, {"charges": "0/-1", "above_valence_band_eV": 1.46, "below_conduction_band_eV": 1.73}, {"charges": "-1/-2", "above_valence_band_eV": 2.94, "below_conduction_band_eV": 0.25}], "formation_energy_with_fermi_level_at_valence_band_top_eV": {"+1": 0.9, "0": 1.5, "-1": 2.96, "-2": 5.91}, "formation_energy_with_fermi_level_in_mid_gap_eV": 1.37, "growth_for_these_energies": {"favours_the_defect": "most", "chemical_potentials_from_elements_at_0_K_eV": {"Fe": -0.71, "Sb": 0.0}, "in_equilibrium_with": ["solid Fe₂O₃ from the Materials Project"]}, "unpaired_electrons": {"+1": 4, "0": null, "-1": 4, "-2": 3}, "capture_of_a_carrier": {"charge_before": 0, "captures": "electron", "zero_phonon_line_eV": 1.73, "relaxation_energy_eV": 1.45, "mean_phonon_energy_meV": 60, "huang_rhys_factor": null, "classical_barrier_to_nonradiative_capture_eV": 0.01, "emission_peak_if_radiative_eV": null, "emission_width_at_300_K_eV": null}}, "structure": {"cell": {"a": 5.029, "b": 12.519, "c": 5.438}, "sites": [["Sb", "8e", 0.0465, 0.1274, 0.1786], ["O", "4c", 0.25, 0.25, 0.0247], ["O", "8e", 0.152, 0.0592, 0.8567]], "relaxed_in": "r²SCAN", "starting_structure": "a measured one from the Crystallography Open Database"}, "ground_state": {"method": "r²SCAN", "program": "our DFT code", "energy_above_hull_meV_per_atom": 0, "magnetic_order": "none"}, "notes_on_the_results": {"notes": ["Aligned by the mean electrostatic potential, HSE06's valence-band top lies 0.38 eV below r²SCAN's, and its conduction-band bottom 0.20 eV above r²SCAN's, whose gap is 2.61 eV with the supercell's settings. These values leave out spin–orbit coupling, which hardly changes the ground state's gap. Unless it is said below, a deep level stays put while those edges move, so its depth changes by that edge's shift.", "The formation energies and levels are from single points in our DFT code with r²SCAN, at the same k-point, on the structures that VASP relaxed: the perfect cell's and the defect's at charges of +1, 0, −1, −2 and −3. The elements' energies are our DFT code's too, as the chemical potentials are. The structures, the spins, the orbitals that decide which states count and the relaxation that follows a capture are VASP's. So are r²SCAN's own gap and band edges above, and the energy by which the perfect crystal traps a carrier, which therefore compares only roughly with the energies here.", "At a charge of −1, with four unpaired electrons and 92% of the atoms' spin on one Fe, it has 3 O at 1.89 to 1.97 Å, where Sb had 3 O at 1.99 to 2.03 Å, and lies 0.7 Å off the site. At a charge of −2, with three unpaired electrons and 90% of the atoms' spin on one Fe, it has 3 O at 1.88 to 2.04 Å, where Sb had 3 O at 1.99 to 2.03 Å, and lies 1.0 Å off the site, and one O atom has moved 0.8 Å off its site. At a charge of 0, with three unpaired electrons and 93% of the atoms' spin on one Fe, it has 4 O at 1.77 to 1.95 Å, where Sb had 3 O at 1.99 to 2.03 Å, and lies 1.0 Å off the site. At a charge of +1, with four unpaired electrons and 84% of the atoms' spin on one Fe, it has 4 O at 1.75 to 1.89 Å, where Sb had 3 O at 1.99 to 2.03 Å, and lies 0.9 Å off the site.", "At a charge of 0 the defect can capture an electron from the conduction-band bottom, which frees 1.73 eV. The atoms then move, by 6.5 amu^½ Å in mass-weighted distance, and give 1.45 eV to phonons, so the emission peaks at 0.28 eV. Of that relaxation, 0.35 eV is the correction for the cell's size, mostly for the ions' polarisation beyond it. The motion and its forces are only those within the cell. By the forces that set off that motion, the phonons' mean energy is 60 meV, and so the Huang–Rhys factor is 24. That makes the band 0.70 eV wide at half its height in the cold, and 0.77 eV at 300 K. The two states' parabolas cross 0.01 eV up, which is the classical barrier to capture without light. Any error in HSE06's gap passes into these energies. Stiff modes rule the phonons' mean energy, and far softer ones the atoms' motion, so that Huang–Rhys factor can't be trusted. This isn't the light of a transition within Fe's own d or f shells, which wasn't calculated. By these energies so much of what the capture frees goes to phonons that it would hardly give light, so its peak and width are only for information. The electron is taken from its band's edge, though by this method it first traps itself in this crystal, by 0.21 eV, which would lower the zero-phonon line by as much. In our tests in GaN, this method's emission peaks were 0.15 to 0.9 eV too low.", "Where Fe has a partly filled d or f shell, its levels are less sure, since r²SCAN misplaces such a shell. The spin isn't settled, since with five unpaired electrons the charge of 0 lies only about 0.03 eV higher than with three. That near the conduction-band bottom, and at so high a charge, (−1/−2) may not lie in the gap at all, given the error of the correction for the cell's size.", "These further numbers aren't settled. A state at a charge of −3 isn't counted, since a carrier is too loosely held for this method to be trusted on its energy. If it is counted, then by r²SCAN's own states, at +1, 0, −1, −2 and −3, (−2/−3) lies 0.05 eV below the conduction-band bottom. A carrier in a wide orbital is counted from its band edge there, and moves with it from r²SCAN to HSE06. The energy of so spread an electron depends on the cell. At its one k-point, the perfect crystal's lowest empty level lies 0.27 eV above the conduction-band bottom.", "O₂ is taken as no richer than at 1000 K and 1 bar, and all else is at 0 K. With the Fermi level less than 0.24 eV below the conduction-band bottom its energy is below zero, so it would form until it had pushed the Fermi level back.", "By this method, the last electron at a charge of −2 is bound hardly more deeply, if at all, than one that traps itself in the perfect crystal, which gains 0.21 eV with its self-interaction avoided. So it may belong or pass to the host, and that charge may not be stable. Only the nearest neighbours are listed, so longer bonds may be left out. HSE06 often makes so wide a gap too narrow, by a few tenths of an eV or, in the widest, by over 2 eV, so levels may lie further from one edge or both than is given, and one just inside the true gap may be missed. The edges' error also passes into the formation energies of charged states, and of those with a shallow or localised carrier.", "Another form of this crystal is 2 meV per atom lower, so this one may be unstable to a distortion that this supercell can't hold."]}, "run_times": {"this_property": ["Our DFT code, r²SCAN single point, 2 runs (20 atoms): 15 s (36 k-points) and 28 s (120 k-points) on 4 vCPUs (AMD EPYC).", "Our DFT code, HSE06 single point (20 atoms, 36 k-points): 77 s on 16 vCPUs (AMD EPYC).", "Our DFT code, r²SCAN single point with band energies (20 atoms, 64 k-points, bands at 4 k-points): 23 s on 4 vCPUs (AMD EPYC).", "Our DFT code, r²SCAN DFPT Γ-point phonons, permittivity and Born charges with their ground state (20 atoms, 48 k-points, further k-points of its own for the field's response): 67 s on 16 vCPUs (AMD EPYC).", "Our DFT code, r²SCAN DFPT Γ-point phonons with their ground state (20 atoms, 160 k-points): 1.9 min on 16 vCPUs (AMD EPYC).", "pydefect, finite-size charge corrections, 27 runs: 3 to 4 s each on 4 vCPUs, summing to 89 s.", "Our DFT code, r²SCAN single point, 6 runs (80 atoms, 1 k-point): from 2.1 min to 4.5 min (spin-polarised, charged cell) on 4 vCPUs (Intel Xeon), summing to 20 min.", "Its runs, timed or not, include those on the perfect crystal, and any on an element, but not those behind its hull of competing phases."]}}